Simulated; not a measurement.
{"title": "Selective deposition: the packing of a layer of aniline on wurtzite CoO(0001) with 5.7 bridging OH per nm² (a model of cobalt's native oxide)", "series": [{"series": "Selective deposition: a layer of aniline on each surface", "what_changes": "the surface"}, {"series": "Selective deposition: a layer of each inhibitor on wurtzite CoO(0001) with 5.7 bridging OH per nm² (a model of cobalt's native oxide)", "what_changes": "the inhibitor"}], "layer": "a layer of C₆H₆N from aniline, held by N–Co bonds, in place of some of the face's OH", "equation": "aniline + OH* → C₆H₆N* + H₂O", "notation": "A star marks what is bound to the surface.", "method": {"slab": "The slab was cut from the bulk crystal, with 3 bilayers, an OH across each pair of top Co, and H on half of its back's O, so that every Co is Co(II) with four bonds. The whole slab was relaxed, and its lowest bilayer then held. An anneal with a learned potential moved half of the OH to other pairs, which r²SCAN+rVV10 found lower. Its moments are opposed, in the lowest collinear order that a search found, and its lattice is kept hexagonal. For this record DFT relaxed all but the 40 held atoms of the slab's 120 (Co₄₈H₁₆O₅₆), in a periodic cell of 12.74 by 12.74 Å at 120° (1.40 nm²) that is 27.5 Å high.", "dft": "Plane-wave PAW DFT, with a cutoff of 540 eV (around which the plane waves fade out), the Γ point alone, Gaussian smearing of 0.01 eV and a dipole correction. Each gas is one molecule in a box, at the same cutoff. Structures were converged on r²SCAN+rVV10's own forces, nearly always to 0.04 eV/Å, and to 0.1 unless a doubt says otherwise, by our optimiser, in which a learned potential only chooses the next point. Each energy is then a single point with a search for lower electronic states, magnetic ones included. That search keeps the slab's magnetic order. The values in HSE06-D3(BJ), optB88-vdW and rev-vdW-DF2 are such single points on r²SCAN+rVV10's structures, and not those methods' own minima or saddles.", "form": "Its form is the product of a first reaction on the clean face: condensation of its N–H with the face's O–H group. Our rule on r²SCAN+rVV10's rates picked it as the likeliest to last, of the forms that were calculated.", "search": "Molecules were added one at a time, from 477 starts in all, which the potential PET-MAD (PET-MAD-S 1.6, learned from r²SCAN without spin), with D3(BJ) added, relaxed and ranked. In that search each took the lowest site that was left, and the earlier ones kept theirs, though DFT may have preferred other sites at each coverage. The best were also annealed from 450 K with a second learned potential. At each listed coverage DFT took a few steps from the best few of each search, and relaxed the lowest. A lower packing may exist."}, "known_errors": ["This method's transition states missed our check against measurements: r²SCAN+rVV10 put 18 of 19, mostly of small molecules on silicon and metals, lower against the gas than experiments do, and was off by 0.38 eV on average (76% of their mean size, or 3.7 decades in a rate at 250 °C), and rev-vdW-DF2 by 0.30 eV (59%). A second check judged r²SCAN+rVV10's mean errors by pass marks that we fixed beforehand. Its measurements are mostly of small molecules, and its desorptions mostly of weakly bound ones, near 200 K. The 55 free-energy barriers to desorption from metals were 22% off, mostly too high, which passes, but is no better than guessing one value for all (rev-vdW-DF2 was 30% off, mostly too low, and misses). Without Au and Ag r²SCAN+rVV10's error is 32%, which would miss. The 31 on bare oxides and graphite were 18% off, which passes (rev-vdW-DF2 was 29% off, and misses). The 20 prefactors of desorption were 1.5 decades off, mostly too high, which only just passes, but is no better than guessing one value for all. The 16 free-energy barriers to a first reaction on metals were 26% off, mostly too low, which misses (rev-vdW-DF2 was 26% off, mostly too low, and misses). The 14 free-energy barriers to a layer's decomposition on metals were 51% off, mostly too high, which misses, and is no better than guessing one value for all (rev-vdW-DF2 was 50% off, and misses). The worst was four times too high, in a perfect layer that left its fragments no free site, and 3 more layers gave no value. The 10 chances that a precursor reacts at a collision were 4.2 decades off, too high in 8, which misses, and is no better than guessing one value for all (rev-vdW-DF2 was 4.0 decades off, too high in 8, and misses). About half of those references are our estimates from the dose that saturates a face, whereas the calculation is for its best site. The 12 chances that H₂ or CH₄ reacts at a collision with a metal were 1.6 decades off, too high in 12, which passes (rev-vdW-DF2 was 1.0 decades off, too high in 10, and passes). The 43 full layers' densities were 27% off, which misses. On metals the outcome was right for 42 of 43 molecules that react on heating, and 18 of 27 that leave whole, which misses. Another 5 of its slowest cases hadn't ended. No rate was checked for a precursor of Mo, Ru or Hf, on a native oxide, or for any precursor on a layer.", "Of 30 random early layers that were searched again, twice as hard and from another seed, 28 (nine on conductors) were compared in r²SCAN+rVV10, as the other two had since been given another form. The full layer's count changed in 10 (36%), by one molecule in seven and by two in three, so its density is rough. At the same coverage the mean energy of adding moved by 0.05 eV on average (4% of its mean size), either way. The first molecule's moved by over 0.1 eV in five, and by 0.69 eV (32%) at most.", "A real native oxide is disordered, has the metal beneath it, and is closer to Co(OH)₂ and rock-salt CoO, whose Co has six bonds. Wurtzite stands in for those because a rock-salt slab had several orbital states within about 0.1 eV, between which repeated runs differed. No Hubbard U is applied to Co.", "Every molecule takes one form, that of the first on the clean face, and counts only if it lies about as close to the face as that. Later reactions, such as further bonds to the face or cross-links, are left out, as are the barriers to adding each molecule. The cell holds a whole number of molecules, so the density comes in steps of 0.71 per nm². A real layer has disorder and gaps that so small a cell can't show.", "Energies are electronic ones, extrapolated to no smearing, with no zero-point, thermal or entropy terms and no spin–orbit coupling. They hold for this slab and coverage, and the slab's size wasn't varied for this case.", "These are calculated steps on ideal slabs, and no forecast of whether or where a film grows, even where the methods agree. A rule that we built on such steps called 22 of 50 published cases of selective deposition rightly (44%), where always saying “no selectivity” gets 25.", "On the cobalt oxide, rev-vdW-DF2 and optB88-vdW nearly close the slab's gap (to 0.1 and 0.2 eV, against 0.9 in r²SCAN+rVV10 and 2.6 in HSE06-D3(BJ)), so their values there deserve less trust. For two layers' loss by heat they put the products 0.4 to 1.1 eV (18 to 36%) below r²SCAN+rVV10's, where HSE06-D3(BJ) put them 0.3 eV above."], "doubts": ["Some of these results are doubtful; see the notes after them."], "coverages": {"about": "An energy of adding is the equation's, for each molecule that was added since the row before, and is negative where that is favourable. Heights are those of each molecule's top atom above the clean face's four highest heavy atoms. The hidden share and the widest opening (a circle's diameter) are of the molecules' van der Waals spheres, seen from straight above. The spacing is the mean distance to the nearest molecule's foot. Charges are Bader's, for each molecule's largest fragment. All but the energies are r²SCAN+rVV10's.", "in_order": [{"molecules": 0, "per_nm2": 0.0, "protons_on_the_face": {"O–H": 8}, "dipole_e_Å": -0.71, "cell's_moment_muB": 0.0, "levels_from_the_vacuum_eV": {"highest_filled": -4.2, "lowest_empty": -3.26}}, {"molecules": 1, "per_nm2": 0.7, "energy_of_adding_eV": {"r²SCAN+rVV10": -0.07, "rev-vdW-DF2": -0.12, "optB88-vdW": -0.2, "HSE06-D3(BJ)": -0.02}, "bonds_to_the_face": {"N–Co": {"for_each_molecule": 1.0, "mean_Å": 1.99}, "C–Co": {"for_each_molecule": 1.0, "mean_Å": 2.21}}, "hydrogen_bonds": {"the face's O–H to its N": {"for_each_molecule": 1.0, "mean_Å": 1.99}}, "heights_Å": [2.9], "spacing_Å": 12.7, "hidden_share": 0.26, "widest_opening_Å": 7.6, "charge_e": -0.63, "protons_on_the_face": {"O–H": 7}, "dipole_e_Å": -0.64, "cell's_moment_muB": 0.0, "levels_from_the_vacuum_eV": {"highest_filled": -4.06, "lowest_empty": -3.15}}, {"molecules": 2, "per_nm2": 1.4, "bonds_to_the_face": {"N–Co": {"for_each_molecule": 1.0, "mean_Å": 1.97}, "C–Co": {"for_each_molecule": 1.0, "mean_Å": 2.23}}, "hydrogen_bonds": {"the face's O–H to its N": {"for_each_molecule": 0.5, "mean_Å": 1.97}}, "heights_Å": [3.0, 3.5], "spacing_Å": 5.5, "hidden_share": 0.49, "widest_opening_Å": 6.7, "charge_e": -0.63, "protons_on_the_face": {"O–H": 6}, "dipole_e_Å": -0.63, "cell's_moment_muB": 0.0, "levels_from_the_vacuum_eV": {"highest_filled": -4.06, "lowest_empty": -3.1}}, {"molecules": 3, "per_nm2": 2.1, "bonds_to_the_face": {"N–Co": {"for_each_molecule": 1.3, "mean_Å": 2.03}, "C–Co": {"for_each_molecule": 0.3, "mean_Å": 2.23}}, "hydrogen_bonds": {"the face's O–H to its N": {"for_each_molecule": 0.3, "mean_Å": 2.04}}, "heights_Å": [3.1, 3.7, 4.2], "spacing_Å": 4.2, "hidden_share": 0.63, "widest_opening_Å": 5.6, "charge_e": -0.62, "protons_on_the_face": {"O–H": 5}, "dipole_e_Å": -0.45, "cell's_moment_muB": 0.0, "levels_from_the_vacuum_eV": {"highest_filled": -3.84, "lowest_empty": -2.88}}, {"molecules": 4, "per_nm2": 2.8, "bonds_to_the_face": {"N–Co": {"for_each_molecule": 1.2, "mean_Å": 2.01}, "C–Co": {"for_each_molecule": 0.5, "mean_Å": 2.23}}, "hydrogen_bonds": {"the face's O–H to its N": {"for_each_molecule": 0.2, "mean_Å": 2.02}}, "heights_Å": [3.2, 3.4, 4.0, 4.1], "spacing_Å": 4.5, "hidden_share": 0.85, "widest_opening_Å": 2.1, "charge_e": -0.62, "protons_on_the_face": {"O–H": 4}, "dipole_e_Å": -0.57, "cell's_moment_muB": 0.0, "levels_from_the_vacuum_eV": {"highest_filled": -3.96, "lowest_empty": -3.01}}, {"molecules": 5, "per_nm2": 3.6, "is": "the full layer", "bonds_to_the_face": {"N–Co": {"for_each_molecule": 1.4, "mean_Å": 2.02}, "C–Co": {"for_each_molecule": 0.4, "mean_Å": 2.29}}, "heights_Å": [3.3, 4.1, 4.1, 4.8, 5.3], "spacing_Å": 3.4, "hidden_share": 0.86, "widest_opening_Å": 2.7, "charge_e": -0.61, "protons_on_the_face": {"O–H": 3}, "dipole_e_Å": -0.66, "cell's_moment_muB": 0.0, "levels_from_the_vacuum_eV": {"highest_filled": -4.07, "lowest_empty": -3.14}}, {"molecules": 6, "per_nm2": 4.3, "is": "one more than the full layer", "bonds_to_the_face": {"N–Co": {"for_each_molecule": 1.3, "mean_Å": 2.0}, "C–Co": {"for_each_molecule": 0.7, "mean_Å": 2.33}}, "heights_Å": [4.0, 4.0, 4.2, 4.2, 5.4, 5.4], "spacing_Å": 3.7, "hidden_share": 0.98, "widest_opening_Å": 0.5, "charge_e": -0.6, "protons_on_the_face": {"O–H": 2}, "dipole_e_Å": -0.79, "cell's_moment_muB": 0.0, "levels_from_the_vacuum_eV": {"highest_filled": -4.04, "lowest_empty": -3.29}}]}, "full_layer": {"criterion": "By our own criterion the layer is full once further molecules would each gain over 0.5 eV less than the first, on average. That is the least limit that we use.", "molecules": 5, "per_nm2": 3.6, "count_by_each_method_among_the_listed_coverages": {"r²SCAN+rVV10": 5, "rev-vdW-DF2": 5, "optB88-vdW": 6, "HSE06-D3(BJ)": 5}}, "values": [{"quantity": "the energy of adding the first molecule", "eV": {"r²SCAN+rVV10": -0.07, "rev-vdW-DF2": -0.12, "optB88-vdW": -0.2, "HSE06-D3(BJ)": -0.02}, "agreement": "The slab's 4 methods with dispersion agree on the sign, and span 0.18 eV, or 257% of r²SCAN+rVV10's value."}, {"quantity": "the mean energy of adding a molecule, up to the full layer", "eV": {"r²SCAN+rVV10": 0.0, "rev-vdW-DF2": -0.09, "optB88-vdW": -0.19, "HSE06-D3(BJ)": -0.03}, "agreement": "The slab's 4 methods with dispersion span 0.19 eV."}], "structure": {"about": "The full layer as r²SCAN+rVV10 relaxed it, in Å, without the hydrogens on carbon. The vacuum lies along +z.", "cell_in_the_plane": [[12.74, 0.0], [-6.37, 11.03]], "molecules": ["N 7.49 5.16 14.80; C 6.26 5.27 15.36; C 5.20 4.36 15.01; C 3.92 4.52 15.56; C 3.62 5.56 16.42; C 4.66 6.41 16.82; C 5.94 6.27 16.32; H 8.13 5.84 15.21", "N 0.71 5.88 14.41; C -0.27 5.60 15.36; C -1.25 4.63 15.09; C -2.31 4.42 15.97; C -2.42 5.17 17.13; C -1.42 6.09 17.44; C -0.36 6.30 16.57; H 1.48 6.38 14.85", "N -2.69 7.80 14.68; C -3.44 8.58 15.49; C -4.78 8.88 15.15; C -5.60 9.65 15.99; C -5.09 10.19 17.15; C -3.76 9.93 17.49; C -2.95 9.16 16.69; H -1.84 7.49 15.14", "N 7.67 2.10 14.47; C 7.46 1.42 15.67; C 7.70 2.04 16.91; C 7.55 1.35 18.11; C 7.17 0.02 18.12; C 6.90 -0.60 16.90; C 7.01 0.09 15.71; H 7.76 3.09 14.71", "N -0.70 1.44 14.75; C -0.23 1.78 15.99; C 1.08 2.26 16.16; C 1.56 2.62 17.40; C 0.75 2.52 18.53; C -0.55 2.05 18.39; C -1.04 1.68 17.14; H -1.63 1.05 14.81"], "atoms_of_the_face_that_they_are_bonded_to": "Co -0.12 1.78 12.96; Co -1.68 4.51 12.77; Co -3.14 7.41 12.86; Co 1.47 4.71 12.91; Co 0.11 7.15 12.86; Co 6.53 1.81 12.83; Co 4.76 4.50 12.84; Co 9.25 1.64 13.09; Co 7.88 4.73 12.92"}, "notes_on_the_results": {"doubts": ["The layer with a hole lies 0.4 eV above the best packing of as many molecules, and one of its face's atoms is 2.8 Å from its place on the clean face. So the hole may be more reactive than a site that was never filled."]}, "run_times": ["search for a layer's packing with the learned potential PET-MAD and D3(BJ), 8 runs (133 to 224 atoms): 374 to 879 s each on 32 vCPUs (AMD EPYC, Intel Xeon).", "r²SCAN+rVV10 relaxation, with the learned potential PET-MAD, given Zn for Co, choosing the steps, 3 runs (120 to 164 atoms): 350 to 1,352 s each on 16 vCPUs (AMD EPYC).", "r²SCAN+rVV10 single point, with a search for lower electronic states, 10 runs (120 to 197 atoms): 349 to 917 s each on 16 vCPUs (AMD EPYC, Intel Xeon).", "anneals by molecular dynamics, and relaxations with a learned potential, and not DFT, 7 runs (131 to 197 atoms): 42 to 220 s each on one shared H100.", "r²SCAN+rVV10 start of a relaxation, with the learned potential PET-MAD, given Zn for Co, choosing the steps, 35 runs (131 to 197 atoms): 298 to 2,359 s each on 16 vCPUs (AMD EPYC, Intel Xeon).", "r²SCAN+rVV10 relaxation of a molecule in the DFT code, with the learned potential PET-MAD choosing the steps, 2 runs (3 to 14 atoms): 20 to 23 s each on 8 vCPUs (AMD EPYC).", "r²SCAN+rVV10 single point of a molecule in the DFT code, with a search for lower electronic states, 2 runs (3 to 14 atoms): 26 to 36 s each on 8 vCPUs (AMD EPYC).", "search for a layer's weakest molecule with the learned potential PET-MAD and D3(BJ) (185 atoms): 239 s on 16 vCPUs (AMD EPYC).", "rev-vdW-DF2 single point, with a search for lower electronic states, 8 runs (120 to 186 atoms): 156 to 321 s each on 16 vCPUs (AMD EPYC).", "optB88-vdW single point, with a search for lower electronic states, 8 runs (120 to 186 atoms): 144 to 369 s each on 16 vCPUs (AMD EPYC, Intel Xeon).", "HSE06-D3(BJ) single point, with a search for lower electronic states, 8 runs (120 to 186 atoms): 35 to 79 s each on one H200.", "rev-vdW-DF2 single point of a molecule in the DFT code, with a search for lower electronic states, 2 runs (3 to 14 atoms): 18 to 19 s each on 8 vCPUs (AMD EPYC).", "optB88-vdW single point of a molecule in the DFT code, with a search for lower electronic states, 2 runs (3 to 14 atoms): 18 to 20 s each on 8 vCPUs (AMD EPYC).", "HSE06-D3(BJ) single point of a molecule in the DFT code, with a search for lower electronic states, 2 runs (3 to 14 atoms): 22 to 27 s each on 8 vCPUs (AMD EPYC)."]}